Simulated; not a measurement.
{"formula": "Ni4RhCu7", "space_group": "P-1", "property": "relaxed structure and formation energy", "method": {"name": "r²SCAN", "program": "dft", "known_error": "On magnetic metals in our tests, it missed measured formation enthalpies by 0.08 eV per atom and volumes by 2% on average. Its competing phases and elements may have used any of our builds. Put on one zero, their energies agreed within 0.13 meV per atom in nine of ten, but about one magnetic run in fifty ended in another state."}, "notes": ["A learned potential took the relaxation's first steps, and DFT finished it. No distortion of lower symmetry was looked for, except any that an order of spins or orbitals brings, so the crystal may be unstable against one.", "The hull is built from a list of measured and predicted phases of these elements, in the same method. Most of those were relaxed by a learned potential and then loosely by DFT, which in a few left the potential's cell as it was.", "In our tests the cohesive energies of 22 transition metals missed by 0.4 eV per atom on average, and a compound carries its elements' errors in proportion.", "The states at the Fermi level are averaged over about 0.1 eV.", "A label such as Ni1 counts that element's sites, in the structure's order.", "The formation energy is relative to ferromagnetic fcc Ni, fcc Rh and fcc Cu.", "Our list of phases has no other structure of this formula, so none was compared.", "r²SCAN can give a metal moments that are too large, or that the real one lacks, and can choose the wrong order."], "caution": "Some of these results are doubtful; see the notes after them.", "values": {"formation_energy_eV_per_atom": 0.059, "energy_above_hull_meV_per_atom": 60, "cohesive_energy_eV_per_atom": 4.22, "band_gap_eV": 0.0, "states_at_fermi_level_per_eV_per_atom": 0.69, "unenhanced_sommerfeld_coefficient_mJ_per_K2_per_mol_of_atoms": 1.63, "density_g_per_cm3": 9.54, "volume_Å3_per_atom": 11.35, "magnetic_order": "antiferromagnetic", "kind_of_order_is_decided_in_this_method": false, "net_moment_μB_per_formula_unit": 0.0, "dimensions_of_bonding": 3, "is_polar": false, "nearest_neighbours_Å": {"Cu–Cu": 2.47, "Ni–Cu": 2.47, "Rh–Cu": 2.53}, "neighbours": {"Ni1": "8 Cu at 2.47 to 2.58 Å, 3 Ni (2 at 2.49 and 1 at 2.51 Å) and 1 Rh at 2.54 Å [cuboctahedron]", "Ni2": "9 Cu at 2.48 to 2.56 Å and 3 Ni (1 at 2.48, 1 at 2.49 and 1 at 2.51 Å) [cuboctahedron]", "Rh": "10 Cu at 2.53 to 2.56 Å and 2 Ni at 2.54 Å [cuboctahedron]", "Cu1": "6 Cu (2 at 2.49, 2 at 2.51 and 2 at 2.52 Å), 4 Ni at 2.54 Å and 2 Rh at 2.54 Å [cuboctahedron]", "Cu2 and Cu3": "5 Cu at 2.47 to 2.56 Å, 6 Ni at 2.47 to 2.58 Å and 1 Rh at 2.55 to 2.56 Å [cuboctahedron]", "Cu4": "7 Cu at 2.47 to 2.61 Å, 3 Ni (1 at 2.51 and 2 at 2.54 Å) and 2 Rh at 2.53 and 2.54 Å [cuboctahedron]"}, "lowest_mixture_of_other_formulas": [{"formula": "Cu", "share_of_atoms": 0.583}, {"formula": "Ni4Rh", "space_group": "I4/m", "share_of_atoms": 0.417, "formation_energy_eV_per_atom": -0.002, "structure_is_from": "Alexandria"}], "energy_above_that_mixture_meV_per_atom": 60}, "structure": {"cell": {"a": 4.343, "b": 5.083, "c": 6.633, "alpha": 100.73, "beta": 108.47, "gamma": 89.9}, "sites": [["Ni", "2i", 0.0004, 0.8316, 0.3374], ["Ni", "2i", 0.5015, 0.4121, 0.6625], ["Rh", "1a", 0, 0, 0], ["Cu", "1c", 0, 0.5, 0], ["Cu", "2i", 0.0018, 0.3383, 0.3369], ["Cu", "2i", 0.4928, 0.9151, 0.6632], ["Cu", "2i", 0.4975, 0.2563, 0.9988]], "relaxed_in": "r²SCAN", "before_relaxation": {"source": "a calculated one from the Alexandria database", "space_group": "P-1", "cell": {"a": 4.399, "b": 5.146, "c": 6.716, "alpha": 100.91, "beta": 108.37, "gamma": 90.07}, "sites": [["Ni", "2i", 0.0004, 0.833, 0.3365], ["Ni", "2i", 0.4995, 0.412, 0.6635], ["Rh", "1a", 0, 0, 0], ["Cu", "1c", 0, 0.5, 0], ["Cu", "2i", 0.0035, 0.339, 0.3375], ["Cu", "2i", 0.4921, 0.9144, 0.6627], ["Cu", "2i", 0.4977, 0.256, 0.9988]]}}, "notes_on_the_results": {"notes": ["The magnetic order is undecided, since the lowest states are too close to rank with confidence."]}, "run_times": {"relaxation_and_ground_state": ["The learned potential PET-OMat, first guess at the structure, which DFT may not use (12 atoms): 7 s on 4 vCPUs (AMD EPYC).", "r²SCAN single point (12 atoms, 72 k-points, spin-polarised): 21 s on 4 vCPUs (AMD EPYC).", "r²SCAN single point, 32 runs: from 22 s (12 atoms, 240 k-points, light settings) to 3.9 min (24 atoms, 384 k-points, spin-polarised) on 16 vCPUs (Intel Xeon), summing to 39 min.", "r²SCAN relaxation, 2 runs (spin-polarised): 43 s (12 atoms, 280 k-points, 5 steps) and 5.0 min (24 atoms, 384 k-points, 4 steps) on 16 vCPUs (Intel Xeon).", "r²SCAN single point, 10 runs (spin-polarised, light settings): from 97 s to 26 min (both of those: 24 atoms, 120 k-points) on 16 vCPUs (Intel Xeon), summing to 1.7 h.", "r²SCAN single point, with its SCF unconverged (24 atoms, 120 k-points, spin-polarised, light settings): 6.1 min on 16 vCPUs (Intel Xeon).", "r²SCAN single point with band energies, 2 runs (24 atoms, 384 k-points, bands at 202 k-points, spin-polarised): 4.8 to 6.9 min each on 16 vCPUs (Intel Xeon).", "Together these used 43 vCPU-hours."]}}